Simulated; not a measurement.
{"material": "amorphous SiO₂/largely crystalline HfO₂ with an oxide layer of 50% Ca and 50% Pb", "family": "dipole layers between amorphous silica and largely crystalline hafnia", "design": {"dopant": "Ca", "codopant": "Pb", "share": 50}, "added_cations_1e14_per_cm2": {"Ca": 3.63, "Pb": 3.63}, "method": "Learned potentials made this structure. NEP89 quenched the two films, and PET-MAD relaxed them, and then, with every mass set to 25 u, melted the middle of the stack at 5000 K, held it at 3200 K for 4.5 ps, cooled it to 1400 K in 9 ps and then to 100 K, and relaxed it. r²SCAN at 500 eV (PAW, Γ point, dipole correction) then relaxed it for up to 12 steps, towards 0.12 eV/Å. Atoms tagged 0 stayed where the potentials put them, and those tagged 2 moved as one body. The undoped stacks' and crystalline oxides' values were calculated beforehand in the DFT code, with the same PAW files. A threshold shift is the vacuum step of a blank, which is the same stack with a layer of HfO₂, less this stack's.", "check_against_measurements": "This method missed its check: for six elements, differences between mean shifts were 0.32 V off, where 0.25 was allowed and predicting no change gives 0.44. That supports a large change's direction, and not its size. The other quantities are unchecked. No measured shift was compared for Ca. No measured shift was compared for Pb.", "limits": "There is no silicon channel, gate metal or fixed charge, and the layer was put at the interface by hand. The potentials have no explicit long-range electrostatics. PET-MAD's energies favour large dipoles more than r²SCAN's do, so it probably exaggerates differences between layers. The slab's free faces can set its gap. The melt's height is fixed by an assumed volume for each oxide, which the added thickness mostly repeats.", "note": "This is one small glass. Its step scatters from glass to glass by 0.6 to 1.2 V, depending on the layer, so only the mean of many is a prediction. A state's shares are as the DFT code divides it among the atoms, and another division would give other shares.", "zero_of_the_shifts": "The blank only adds HfO₂ to HfO₂, which should shift nothing, yet its vacuum step lies 0.26 ± 0.05 V from that of the stack with no layer, for an unknown cause. So the zero of these shifts is unsure by about that much, and those from the blank were mostly more negative than the measured ones.", "threshold_shift_of_all_cells_V": {"mean": -0.841, "standard_error": 0.073, "cells": 128, "mean_from_the_stack_with_no_layer": -0.576}, "r2SCAN": {"vacuum_step_hafnia_less_silica_eV": 0.46, "slab_gap_eV": 3.193, "highest_filled_state_shares": {"O": 0.95, "Si": 0.0, "Hf": 0.05, "Ca": 0.0, "Pb": 0.0}, "lowest_empty_state_shares": {"O": 0.41, "Si": 0.02, "Hf": 0.11, "Ca": 0.03, "Pb": 0.43}, "threshold_shift_V": -2.12, "largest_force_left_eV_per_angstrom": 0.098, "dopants": {"Ca": {"effective_coordination_number": 3.87, "oxygen_bond_angstrom": 2.281, "share_of_its_oxygens_on_Si": 0.31, "share_of_its_oxygens_on_Hf": 0.54}, "Pb": {"effective_coordination_number": 3.02, "oxygen_bond_angstrom": 2.253, "share_of_its_oxygens_on_Si": 0.18, "share_of_its_oxygens_on_Hf": 0.64}}, "Si_O_Si_bridges": 46, "oxygens_on_one_Si": 4, "O_O_bonds": 0}, "structure_from_the_learned_potentials": {"cell_angstrom": [10.5, 10.5, 29.0], "elements": "O O O O O O Si O O O O Si O Si O O O O O O Si Si O O O Si O O Si Si O O Si O O O Si Si O O O Si O Si O Si O O O O O Si Si Si O O Si Si O Si O Si O Si O O O Si O O O Si O Hf Hf O O Hf O Hf Hf O O Hf O O Hf O O O O O Hf Hf Hf O O O O O O Hf O Hf O O O Hf O Hf O Hf Hf Hf O O Hf O O O O O O Hf O O O O O O O O Hf O O O Hf Hf O O Hf Hf O O O Ca O O O Pb Ca Ca O Pb Ca Pb O Pb O O", "tags": "0111001010010010101010111001010000101100101101000110011100100100110111011222112211222222211111112221222212221112211111212111122211211221212221111111111111111111", "positions_angstrom": [[5.513, 0.102, 5.537], [9.832, 0.674, 9.955], [0.004, 6.216, 11.992], [6.19, 7.143, 10.471], [1.048, 9.253, 6.301], [4.401, 6.578, 8.426], [4.315, 3.486, 9.611], [0.268, 1.223, 5.496], [5.738, 1.177, 12.48], [9.171, 1.807, 7.482], [7.974, 6.078, 5.368], [4.356, 1.977, 12.175], [6.774, 4.021, 6.346], [9.333, 6.546, 8.11], [7.544, 2.624, 11.132], [2.059, 8.61, 8.615], [9.677, 8.735, 11.205], [5.366, 3.629, 8.428], [9.274, 6.565, 9.736], [2.837, 3.448, 8.988], [5.148, 7.678, 9.364], [8.251, 4.642, 6.147], [4.419, 4.778, 10.591], [8.018, 6.761, 12.12], [4.227, 3.475, 12.904], [6.03, 10.327, 8.551], [4.247, 4.987, 6.384], [6.474, 0.287, 10.038], [10.263, 1.562, 8.635], [2.545, 8.76, 10.124], [8.074, 7.434, 7.555], [4.642, 2.486, 6.129], [9.298, 1.867, 5.862], [9.106, 3.44, 5.425], [0.417, 0.266, 12.431], [2.879, 0.58, 6.036], [7.004, 1.15, 11.35], [1.531, 6.134, 11.375], [4.71, 0.629, 8.011], [7.489, 8.835, 5.441], [2.984, 1.281, 12.744], [4.408, 0.924, 6.421], [1.834, 7.651, 11.038], [2.056, 10.41, 12.409], [7.22, 0.104, 7.498], [4.221, 4.948, 12.171], [5.75, 8.758, 8.314], [9.016, 5.047, 7.536], [2.831, 7.26, 6.48], [1.393, 3.207, 11.426], [2.252, 10.183, 10.797], [1.318, 0.357, 6.417], [1.547, 7.996, 7.207], [1.518, 3.672, 9.908], [2.688, 5.565, 12.432], [1.406, 5.313, 9.987], [7.268, 7.373, 6.122], [4.265, 6.544, 6.804], [8.244, 0.258, 12.012], [5.257, 3.793, 6.815], [1.049, 0.831, 7.954], [6.397, 7.119, 12.106], [5.643, 7.14, 6.161], [7.098, 10.354, 5.886], [4.416, 2.192, 10.576], [4.113, 8.507, 10.269], [0.276, 7.023, 7.49], [9.694, 10.368, 11.388], [6.049, 8.329, 13.074], [0.182, 3.054, 9.18], [8.124, 0.929, 5.224], [9.337, 7.155, 11.257], [2.164, 2.078, 19.549], [0.417, 1.947, 23.345], [0.418, 7.202, 23.343], [5.67, 3.1, 23.767], [3.894, 10.157, 18.14], [5.682, 3.537, 18.542], [9.171, 8.351, 23.768], [9.168, 9.787, 22.239], [0.371, 0.978, 19.689], [0.381, 10.084, 18.291], [2.162, 8.349, 23.769], [7.417, 7.203, 23.348], [7.417, 0.697, 21.759], [3.917, 0.697, 21.757], [2.168, 4.536, 22.247], [5.668, 8.351, 23.776], [9.168, 5.909, 23.717], [5.641, 4.795, 20.107], [5.662, 2.102, 19.975], [3.885, 4.722, 18.09], [5.647, 8.753, 18.255], [2.194, 8.838, 18.416], [7.396, 0.896, 19.614], [9.198, 4.786, 20.112], [7.421, 3.424, 21.952], [3.917, 5.949, 21.761], [0.42, 5.94, 21.764], [5.634, 7.281, 19.769], [0.419, 3.414, 21.954], [3.917, 7.2, 23.348], [5.664, 0.659, 23.713], [2.166, 9.784, 22.238], [0.134, 2.225, 18.014], [0.417, 8.664, 21.945], [2.17, 5.907, 23.718], [5.669, 4.54, 22.242], [2.04, 9.446, 16.348], [3.939, 0.979, 19.655], [0.526, 7.538, 17.925], [5.667, 9.788, 22.244], [9.171, 4.538, 22.246], [7.41, 6.254, 19.591], [3.863, 7.612, 18.024], [9.111, 2.087, 20.006], [2.13, 3.412, 17.995], [5.679, 10.034, 20.005], [2.165, 3.096, 23.775], [7.452, 10.125, 18.015], [3.918, 3.422, 21.957], [0.405, 4.713, 18.055], [2.149, 4.797, 20.06], [3.851, 6.16, 19.576], [9.945, 3.506, 13.581], [9.166, 0.657, 23.712], [3.918, 8.671, 21.959], [0.417, 0.69, 21.76], [5.504, 9.163, 16.144], [2.006, 2.584, 16.113], [7.416, 5.95, 21.764], [7.408, 4.821, 18.152], [9.15, 8.776, 18.338], [9.168, 3.099, 23.772], [5.666, 5.909, 23.716], [2.211, 10.086, 20.11], [7.418, 1.953, 23.341], [0.495, 6.114, 19.576], [7.417, 8.671, 21.957], [2.166, 0.654, 23.71], [3.916, 1.949, 23.343], [9.108, 3.511, 18.567], [2.147, 7.328, 19.86], [9.229, 7.271, 19.747], [2.516, 9.324, 13.454], [9.458, 3.678, 11.461], [4.155, 2.237, 17.915], [9.088, 10.038, 20.075], [7.402, 7.63, 18.019], [8.138, 3.152, 14.656], [1.59, 3.168, 13.718], [0.229, 0.726, 16.287], [9.447, 9.038, 16.247], [3.732, 0.69, 16.097], [7.56, 9.98, 15.578], [0.647, 7.811, 15.633], [5.436, 5.867, 12.693], [4.317, 8.036, 14.611], [7.386, 2.365, 18.109], [8.779, 1.31, 15.379]]}, "structure_after_r2SCAN": {"cell_angstrom": [10.5, 10.5, 29.0], "elements": "O O O O O O Si O O O O Si O Si O O O O O O Si Si O O O Si O O Si Si O O Si O O O Si Si O O O Si O Si O Si O O O O O Si Si Si O O Si Si O Si O Si O Si O O O Si O O O Si O Hf Hf O O Hf O Hf Hf O O Hf O O Hf O O O O O Hf Hf Hf O O O O O O Hf O Hf O O O Hf O Hf O Hf Hf Hf O O Hf O O O O O O Hf O O O O O O O O Hf O O O Hf Hf O O Hf Hf O O O Ca O O O Pb Ca Ca O Pb Ca Pb O Pb O O", "tags": "0111001010010010101010111001010000101100101101000110011100100100110111011222112211222222211111112221222212221112211111212111122211211221212221111111111111111111", "positions_angstrom": [[5.513, 0.102, 5.537], [9.781, 0.695, 9.936], [0.006, 6.207, 11.927], [6.176, 7.154, 10.463], [1.048, 9.253, 6.301], [4.401, 6.578, 8.426], [4.312, 3.499, 9.609], [0.268, 1.223, 5.496], [5.653, 1.116, 12.476], [9.171, 1.807, 7.482], [7.974, 6.078, 5.368], [4.316, 2.002, 12.15], [6.774, 4.021, 6.346], [9.333, 6.546, 8.11], [7.435, 2.597, 11.158], [2.059, 8.61, 8.615], [9.662, 8.736, 11.157], [5.366, 3.629, 8.428], [9.251, 6.55, 9.724], [2.837, 3.448, 8.988], [5.132, 7.692, 9.369], [8.251, 4.642, 6.147], [4.426, 4.796, 10.565], [8.01, 6.775, 12.106], [4.268, 3.494, 12.869], [6.03, 10.327, 8.551], [4.247, 4.987, 6.384], [6.438, 0.265, 10.037], [10.263, 1.562, 8.635], [2.529, 8.793, 10.12], [8.074, 7.434, 7.555], [4.642, 2.486, 6.129], [9.298, 1.867, 5.862], [9.106, 3.44, 5.425], [0.356, 0.279, 12.388], [2.879, 0.58, 6.036], [6.932, 1.112, 11.361], [1.529, 6.149, 11.302], [4.71, 0.629, 8.011], [7.489, 8.835, 5.441], [2.873, 1.39, 12.594], [4.408, 0.924, 6.421], [1.819, 7.682, 11.025], [2.004, 10.508, 12.272], [7.22, 0.104, 7.498], [4.226, 4.963, 12.146], [5.75, 8.758, 8.314], [9.016, 5.047, 7.536], [2.831, 7.26, 6.48], [1.275, 3.312, 11.355], [2.162, 10.254, 10.663], [1.318, 0.357, 6.417], [1.547, 7.996, 7.207], [1.486, 3.729, 9.843], [2.678, 5.562, 12.351], [1.424, 5.375, 9.878], [7.268, 7.373, 6.122], [4.265, 6.544, 6.804], [8.169, 0.192, 11.963], [5.257, 3.793, 6.815], [1.049, 0.831, 7.954], [6.384, 7.148, 12.107], [5.643, 7.14, 6.161], [7.098, 10.354, 5.886], [4.438, 2.202, 10.553], [4.099, 8.545, 10.263], [0.276, 7.023, 7.49], [9.635, 10.365, 11.358], [6.023, 8.368, 13.038], [0.176, 3.077, 9.098], [8.124, 0.929, 5.224], [9.325, 7.155, 11.243], [1.506, 2.176, 19.012], [-0.238, 2.062, 22.757], [-0.237, 7.316, 22.755], [5.016, 3.215, 23.178], [3.242, 10.244, 17.613], [5.053, 3.628, 17.976], [8.517, 8.466, 23.18], [8.514, 9.901, 21.651], [-0.29, 1.061, 19.1], [-0.26, 10.162, 17.689], [1.508, 8.464, 23.181], [6.762, 7.318, 22.76], [6.762, 0.812, 21.17], [3.262, 0.812, 21.168], [1.513, 4.65, 21.658], [5.013, 8.466, 23.187], [8.513, 6.024, 23.128], [4.988, 4.917, 19.509], [5.038, 2.22, 19.421], [3.246, 4.834, 17.488], [5.039, 8.876, 17.761], [1.547, 8.938, 17.851], [6.762, 1.012, 19.045], [8.546, 4.915, 19.52], [6.766, 3.538, 21.364], [3.263, 6.063, 21.173], [-0.234, 6.055, 21.175], [4.993, 7.402, 19.219], [-0.236, 3.529, 21.366], [3.262, 7.314, 22.759], [5.01, 0.774, 23.125], [1.512, 9.899, 21.65], [-0.539, 2.301, 17.431], [-0.237, 8.779, 21.357], [1.516, 6.022, 23.13], [5.014, 4.655, 21.654], [1.415, 9.49, 15.774], [3.296, 1.098, 19.103], [-0.114, 7.611, 17.343], [5.012, 9.903, 21.656], [8.517, 4.653, 21.657], [6.771, 6.347, 19.01], [3.25, 7.706, 17.413], [8.461, 2.209, 19.446], [1.507, 3.538, 17.521], [5.037, 10.162, 19.443], [1.511, 3.211, 23.186], [6.814, 10.204, 17.475], [3.263, 3.537, 21.369], [-0.237, 4.805, 17.488], [1.51, 4.894, 19.449], [3.222, 6.269, 18.984], [9.64, 3.548, 13.37], [8.512, 0.772, 23.124], [3.264, 8.786, 21.37], [-0.238, 0.805, 21.172], [4.898, 9.352, 15.671], [1.435, 2.664, 15.674], [6.762, 6.064, 21.176], [6.767, 4.916, 17.569], [8.48, 8.888, 17.749], [8.513, 3.214, 23.183], [5.011, 6.024, 23.128], [1.54, 10.194, 19.523], [6.763, 2.068, 22.753], [-0.162, 6.219, 18.994], [6.762, 8.786, 21.369], [1.512, 0.769, 23.122], [3.262, 2.064, 22.754], [8.464, 3.602, 18.0], [1.512, 7.429, 19.268], [8.582, 7.394, 19.15], [2.583, 9.385, 13.19], [9.316, 3.741, 11.287], [3.525, 2.338, 17.398], [8.459, 10.157, 19.482], [6.743, 7.708, 17.437], [7.692, 3.247, 14.251], [1.278, 3.418, 13.623], [-0.404, 0.804, 15.692], [8.799, 9.088, 15.654], [3.187, 0.739, 15.594], [6.928, 9.93, 14.77], [0.0, 7.846, 15.116], [5.436, 5.885, 12.661], [3.85, 7.936, 14.452], [6.749, 2.453, 17.52], [8.14, 1.301, 14.744]]}, "run_times": ["melt and quench of 2 cells with the learned potential PET-MAD, 64 runs (160 atoms): 2,418 to 5,605 s each on 4 vCPUs (AMD EPYC, Intel Xeon).", "r²SCAN relaxation, 128 runs (160 atoms): 101 to 1,026 s each on 16 vCPUs (AMD EPYC, Intel Xeon).", "HSE06 single point, 4 runs (160 atoms): 413 to 654 s each on 16 vCPUs (AMD EPYC)."]}